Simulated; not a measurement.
{"formula": "Ti2V11", "space_group": "R-3m", "property": "magnetic ground state among collinear orders", "method": {"name": "r²SCAN", "program": "dft", "known_error": "On metals of V to Ni other than oxides and halides in our tests, it told rightly whether a magnet has a net moment or is an antiferromagnet in 82 of 96, made strong magnets' net moments 14% too large on average, and gave moments to 13 of 22 that have no magnetic order. Its competing phases and elements may have used any of our builds. Put on one zero, their energies agreed within 0.13 meV per atom in nine of ten, but about one magnetic run in fifty ended in another state."}, "notes": ["The moments are spins alone, and a site's is that within a sphere whose radius is about 0.4 of its atom's shortest bond.", "A label such as V1 counts that element's sites, in the structure's order.", "Moments that are too large can reverse the polarisation's sign, as they do in iron.", "In our tests r²SCAN made most magnetic metals' net moments too large, a few by over half. A weak moment can be several times too large, and even a large one may not be real."], "caution": "Some of these results are doubtful; see the notes after them.", "structure": {"cell": {"a": 4.857, "c": 27.381}, "sites": [["Ti", "6c", 0, 0, 0.3519], ["V", "3a", 0, 0, 0], ["V", "6c", 0, 0, 0.1674], ["V", "6c", 0, 0, 0.4575], ["V", "18h", 0.1658, 0.8342, 0.7451]], "relaxed_in": "r²SCAN", "starting_structure": "a calculated one from the Open Quantum Materials Database"}, "values": {"magnetic_order": "ferrimagnetic", "kind_of_order_is_decided_in_this_method": true, "net_moment_μB_per_formula_unit": 1.74, "magnetisation_T": 0.11, "site_moments_μB": {"Ti": 0.15, "V1": -0.15, "V2": -1.31, "V3": 1.23, "V4": 0.13}, "spin_polarisation_at_fermi_level_percent": -20, "list_of_orders": [{"order": "the ground state's order (spins opposed in none of the V3–V3 pairs at 2.33 Å, all of the V2–V3 pairs at 3.03 Å and none of the V3–V3 pairs at 7.35 Å)", "energy_meV_per_magnetic_atom": 0}, {"order": "spins opposed in none of the V3–V3 pairs at 2.33 Å, all of the V2–V3 pairs at 3.03 Å and all of the V3–V3 pairs at 7.35 Å", "energy_meV_per_magnetic_atom": 8.5}, {"order": "spins opposed in all of the V3–V3 pairs at 2.33 Å, none of the V2–V3 pairs at 3.03 Å and all of the V3–V3 pairs at 7.35 Å (0.6 μB on V)", "energy_meV_per_magnetic_atom": 60}]}, "ground_state": {"method": "r²SCAN", "program": "dft", "energy_above_hull_meV_per_atom": 107}, "notes_on_the_results": {"notes": ["By their coarse meshes of k-points, the list's energies can be several meV off.", "The polarisation is averaged over about 0.1 eV, and is negative since it favours the minority spin.", "Spins are parallel out to 2.80 Å, and opposed in all of the V2–V3 pairs at 3.03 Å and in all at 3.04 Å.", "This is the lowest state found from 13 collinear starts. The list's distances and energies, per magnetic atom, are from rougher runs with fewer k-points, on the structure relaxed from parallel spins. Some spins of a parallel start turned over by themselves, so there is no relaxed parallel state to compare with. The list leaves out the state without moments, which lies at +63. The atoms that count as magnetic here are 4/11 of the V."]}}